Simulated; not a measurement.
{"formula": "MgZr2Ag", "space_group": "P4mm", "property": "magnetic ground state among collinear orders", "method": {"name": "r²SCAN", "program": "dft", "known_error": "On metals with no moment on V to Ni or in an f shell in our tests, it told rightly whether a magnet has a net moment or is an antiferromagnet in 4 of 7, gave moments to 7 of 18 that have no magnetic order, and made weak magnets' moments several times too large. Its competing phases and elements may have used any of our builds. Put on one zero, their energies agreed within 0.13 meV per atom in nine of ten, but about one magnetic run in fifty ended in another state."}, "values": {"magnetic_order": "none", "kind_of_order_is_decided_in_this_method": true, "net_moment_μB_per_formula_unit": 0.0}, "structure": {"cell": {"a": 3.196, "c": 8.319}, "sites": [["Mg", "1a", 0, 0, 0], ["Zr", "1a", 0, 0, 0.4507], ["Zr", "1b", 0.5, 0.5, 0.7106], ["Ag", "1b", 0.5, 0.5, 0.2055]], "relaxed_in": "r²SCAN", "starting_structure": "a calculated one from the Alexandria database"}, "ground_state": {"method": "r²SCAN", "program": "dft", "energy_above_hull_meV_per_atom": 8}, "notes_on_the_results": {"notes": ["No lower state came from starting with parallel or opposed spins."]}}